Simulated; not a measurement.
{"material": "Cr(110) on TiAl-ended Ti₃AlC(111) (antiperovskite structure)", "family": "metal films on conducting carbides and nitrides", "design": {"metal": "Cr(110)", "substrate": "Ti3AlC(111):TiAl"}, "interface": "Cr(110) on TiAl-ended Ti₃AlC(111) (antiperovskite structure)", "metal_structure": "bcc", "model": "A clean film on a clean face, at 0 K. It is strained to a common cell with at least six of its atoms to a layer, and never to a smaller one or a multiple of that, even where the two lattices match, so it usually meets the face at many different sites. The work of adhesion is the work to part them, or twice the metal's surface energy if that is less. The contact angle follows from it by the Young–Dupré equation.", "method": "r²SCAN+rVV10 with PAW at 450 eV, in our DFT code. The learned potential PET-MAD searched for the face's reconstruction and the film's placing, and DFT relaxed the lowest that it found, with the ceramic's lower half held and the film's outer layers rigid. There is no dipole correction. Each material's crystal and surface energy, and an insulator's band edges, were calculated once beforehand, and aren't among this design's timed runs.", "check_against_measurements": {"summary": "The work of adhesion was compared with published wetting, mostly read at second hand (Samsonov 1980, Xiao 1996, Nicholas 1998, Frage 2002, and others). Nearly all is of liquid drops, whose works were divided by 0.78, the median ratio of the liquids' measured tensions to the calculated surface energies. Only six pairs on these crystals were scored, too few for a verdict. Changes between Ag, Cu, Co and Ni on TiN were 0.89 J/m² off, against 1.68 for predicting none. The one change of substrate was 2.7 J/m² off, against a single doubtful angle for Co on ZrN, so the least change is supported only for a change of metal. On TiN and TiC, Ag, Cu, Co and Sn came out 0.5 to 1.2 J/m² too high. Pairs that reacted in the laboratory or were disputed were left out, though some are allowed here, such as Co on TiC. The angle was not scored, and the height is unchecked. Those six are all on the rock salt structure. Two that were found later, Cu on Mo₂C and Ag on Ti₂SnC, were missed by 0.1 and 0.2 J/m². The second was calculated to wet fully, so its value is just twice silver's surface energy. The other structures are unchecked, as are films of Sb, Bi and compounds.", "properties": {"work of adhesion": {"bar": "missed, with an error in a change of 1.30 J/m² where at most 0.45 was allowed, on 4 independent changes where 8 were needed", "least_change_taken_as_resolved": "1.5 J/m²"}}}, "warnings": ["This face's ending names its highest atoms, or an ionic crystal's highest cation, which needn't make up its whole outer plane.", "This method makes chromium far too magnetic, with 2.4 to 2.8 μB inside test films and a lattice constant of 2.945 Å in our DFT code, and 2.7 μB and 2.950 Å for the crystal in VASP, against a measured 0.62 μB and 2.884 Å (as quoted by Harris-Lee et al. 2021, arXiv:2103.02532). Held nonmagnetic, in cells of other strains, its surface energy was a quarter higher, and its work to part about 0.1 J/m² higher on three oxides and 1.0 higher on one nitride. So its values needn't be real chromium's.", "The pair was screened for reactions by a potential with no spin, which can miss this metal's."], "caution": "Some of these results are doubtful; see the notes after them.", "work_of_adhesion_J_per_m2": 4.44, "work_to_part_J_per_m2": 4.44, "work_to_part_before_sides_relax_J_per_m2": 4.63, "work_to_part_by_PET_MAD_J_per_m2": 5.04, "given_back_as_sides_relax_J_per_m2": {"film": 0.11, "ceramic": 0.08}, "contact_angle_degrees": 65, "metal_surface_energy_J_per_m2": 3.13, "ceramic_surface_energy_mean_of_both_faces_J_per_m2": 2.89, "first_layer_above_highest_ceramic_atom_angstrom": 2.24, "first_layer_to_nearest_ceramic_atom": {"Cr–Ti": {"least_angstrom": 2.54, "mean_angstrom": 2.69, "film_atoms": 20, "film_atoms_near_the_least": 16, "near_means_within_angstrom": 0.35}, "Cr–Al": {"least_angstrom": 2.6, "mean_angstrom": 3.09, "film_atoms": 20, "film_atoms_near_the_least": 12, "near_means_within_angstrom": 0.35}, "Cr–C": {"least_angstrom": 3.52, "mean_angstrom": 4.08, "film_atoms": 20, "film_atoms_near_the_least": 6, "near_means_within_angstrom": 0.35}}, "in_the_top_angstrom_of_a_cell_of_the_bare_face": "1 Al and 3 Ti", "area_angstrom2": 119.9, "film_principal_strains": [-0.0011, -0.0213], "angle_as_laid_between_film_shortest_in_plane_bond_and_face_shortest_repeat_degrees": 5.8, "k_mesh": [4, 2, 1], "crystals": ["Ti₃AlC is indexed in Pm-3m, with a = 4.160 Å, as DFT relaxed it. It started from the Materials Project's entry mp-3271, which PET-MAD relaxed first."], "structure_relaxed_by_PET_MAD": {"cell_angstrom": [[5.884, 0.0, 0.0], [0.0, 20.382, 0.0], [0.0, 0.0, 27.443]], "elements": ["Ti", "Ti", "Ti", "Ti", "Ti", "Ti", "Ti", "Ti", "Ti", "Ti", "Ti", "Ti", "Al", "Al", "Al", "Al", "C", "C", "C", "C", "Ti", "Ti", "Ti", "Ti", "Ti", "Ti", "Ti", "Ti", "Ti", "Ti", "Ti", "Ti", "Al", "Al", "Al", "Al", "C", "C", "C", "C", "Ti", "Ti", "Ti", "Ti", "Ti", "Ti", "Ti", "Ti", "Ti", "Ti", "Ti", "Ti", "Al", "Al", "Al", "Al", "C", "C", "C", "C", "Ti", "Ti", "Ti", "Ti", "Ti", "Ti", "Ti", "Ti", "Ti", "Ti", "Ti", "Ti", "Al", "Al", "Al", "Al", "C", "C", "C", "C", "Cr", "Cr", "Cr", "Cr", "Cr", "Cr", "Cr", "Cr", "Cr", "Cr", "Cr", "Cr", "Cr", "Cr", "Cr", "Cr", "Cr", "Cr", "Cr", "Cr", "Cr", "Cr", "Cr", "Cr", "Cr", "Cr", "Cr", "Cr", "Cr", "Cr", "Cr", "Cr", "Cr", "Cr", "Cr", "Cr", "Cr", "Cr", "Cr", "Cr", "Cr", "Cr", "Cr", "Cr", "Cr", "Cr", "Cr", "Cr", "Cr", "Cr", "Cr", "Cr", "Cr", "Cr", "Cr", "Cr", "Cr", "Cr", "Cr", "Cr", "Cr", "Cr", "Cr", "Cr", "Cr", "Cr", "Cr", "Cr", "Cr", "Cr", "Cr", "Cr", "Cr", "Cr", "Cr", "Cr", "Cr", "Cr", "Cr", "Cr"], "positions_angstrom": [[1.265, 16.112, 13.74], [4.386, 0.846, 13.865], [1.666, 5.952, 13.692], [4.404, 11.024, 13.775], [5.712, 18.603, 13.761], [3.129, 3.454, 13.737], [6.058, 8.413, 13.762], [2.758, 13.643, 13.74], [4.219, 16.141, 13.69], [1.479, 0.831, 13.776], [4.621, 5.921, 13.742], [1.497, 11.031, 13.864], [2.746, 18.61, 13.735], [6.085, 3.464, 13.75], [3.137, 8.421, 13.734], [5.682, 13.655, 13.752], [5.758, 16.97, 12.496], [2.98, 1.709, 12.574], [6.006, 6.78, 12.497], [2.899, 11.9, 12.574], [4.343, 17.844, 11.305], [1.528, 2.556, 11.334], [4.474, 7.643, 11.32], [1.413, 12.726, 11.356], [2.933, 0.006, 11.354], [0.081, 5.08, 11.31], [2.954, 10.198, 11.353], [-0.077, 15.271, 11.309], [1.41, 17.832, 11.323], [4.472, 2.531, 11.361], [1.542, 7.653, 11.31], [4.357, 12.745, 11.339], [-0.01, -0.004, 11.389], [3.03, 5.098, 11.336], [0.01, 10.187, 11.389], [2.855, 15.289, 11.336], [2.904, 18.697, 10.129], [0.024, 3.384, 10.132], [2.977, 8.506, 10.129], [-0.026, 13.574, 10.132], [1.471, 19.532, 8.925], [4.413, 4.246, 8.925], [1.471, 9.342, 8.925], [4.413, 14.437, 8.925], [2.942, 16.985, 8.925], [-0.0, 1.698, 8.925], [2.942, 6.794, 8.925], [-0.0, 11.889, 8.925], [4.413, 19.532, 8.925], [1.471, 4.246, 8.925], [4.413, 9.342, 8.925], [1.471, 14.437, 8.925], [0.0, 16.985, 8.925], [2.942, 1.698, 8.925], [0.0, 6.794, 8.925], [2.942, 11.889, 8.925], [5.884, 0.0, 7.68], [2.942, 5.096, 7.68], [5.884, 10.191, 7.68], [2.942, 15.286, 7.68], [1.462, 16.14, 6.455], [4.404, 0.854, 6.455], [1.462, 5.949, 6.455], [4.404, 11.044, 6.455], [5.882, 18.676, 6.454], [2.941, 3.39, 6.454], [5.882, 8.485, 6.454], [2.941, 13.581, 6.454], [4.419, 16.14, 6.453], [1.477, 0.854, 6.453], [4.419, 5.95, 6.453], [1.477, 11.045, 6.453], [2.941, 18.683, 6.577], [5.883, 3.397, 6.577], [2.941, 8.492, 6.577], [5.883, 13.588, 6.577], [5.883, 16.986, 5.5], [2.941, 1.7, 5.5], [5.883, 6.795, 5.5], [2.941, 11.891, 5.5], [6.947, 14.028, 15.911], [6.42, 10.003, 15.985], [6.296, 5.9, 15.86], [6.443, 1.855, 15.939], [6.962, 18.125, 15.906], [9.887, 14.052, 15.895], [9.376, 9.969, 15.933], [9.229, 5.891, 15.864], [9.375, 1.816, 16.007], [9.895, 18.153, 15.905], [8.426, 16.083, 15.863], [8.277, 12.005, 16.007], [7.757, 7.963, 15.903], [7.771, 3.864, 15.895], [8.281, -0.223, 15.933], [5.474, 16.092, 15.861], [5.328, 12.047, 15.94], [4.808, 7.933, 15.908], [4.825, 3.836, 15.91], [5.35, -0.188, 15.986], [6.754, 16.096, 17.869], [6.669, 12.018, 17.91], [6.499, 7.924, 17.876], [6.503, 3.88, 17.884], [6.674, -0.219, 17.887], [9.7, 16.089, 17.867], [9.618, 12.019, 17.895], [9.44, 7.924, 17.881], [9.447, 3.881, 17.884], [9.614, -0.222, 17.909], [8.206, 14.072, 17.882], [8.044, 9.969, 17.908], [7.953, 5.898, 17.867], [8.037, 1.829, 17.894], [8.213, 18.114, 17.88], [5.266, 14.07, 17.881], [5.098, 9.972, 17.889], [5.014, 5.905, 17.87], [5.102, 1.827, 17.909], [5.27, 18.115, 17.877], [6.621, 14.054, 19.86], [6.621, 9.978, 19.86], [6.621, 5.901, 19.86], [6.621, 1.825, 19.86], [6.621, 18.13, 19.86], [9.563, 14.054, 19.86], [9.563, 9.978, 19.86], [9.563, 5.901, 19.86], [9.563, 1.825, 19.86], [9.563, 18.13, 19.86], [8.092, 16.092, 19.86], [8.092, 12.016, 19.86], [8.092, 7.939, 19.86], [8.092, 3.863, 19.86], [8.092, -0.213, 19.86], [5.15, 16.092, 19.86], [5.15, 12.016, 19.86], [5.15, 7.939, 19.86], [5.15, 3.863, 19.86], [5.15, -0.213, 19.86], [6.621, 16.092, 21.943], [6.621, 12.016, 21.943], [6.621, 7.939, 21.943], [6.621, 3.863, 21.943], [6.621, -0.213, 21.943], [9.563, 16.092, 21.943], [9.563, 12.016, 21.943], [9.563, 7.939, 21.943], [9.563, 3.863, 21.943], [9.563, -0.213, 21.943], [8.092, 14.054, 21.943], [8.092, 9.978, 21.943], [8.092, 5.901, 21.943], [8.092, 1.825, 21.943], [8.092, 18.13, 21.943], [5.15, 14.054, 21.943], [5.15, 9.978, 21.943], [5.15, 5.901, 21.943], [5.15, 1.825, 21.943], [5.15, 18.13, 21.943]]}, "structure_relaxed_by_DFT": {"cell_angstrom": [[5.884, 0.0, 0.0], [0.0, 20.382, 0.0], [0.0, 0.0, 27.443]], "elements": ["Ti", "Ti", "Ti", "Ti", "Ti", "Ti", "Ti", "Ti", "Ti", "Ti", "Ti", "Ti", "Al", "Al", "Al", "Al", "C", "C", "C", "C", "Ti", "Ti", "Ti", "Ti", "Ti", "Ti", "Ti", "Ti", "Ti", "Ti", "Ti", "Ti", "Al", "Al", "Al", "Al", "C", "C", "C", "C", "Ti", "Ti", "Ti", "Ti", "Ti", "Ti", "Ti", "Ti", "Ti", "Ti", "Ti", "Ti", "Al", "Al", "Al", "Al", "C", "C", "C", "C", "Ti", "Ti", "Ti", "Ti", "Ti", "Ti", "Ti", "Ti", "Ti", "Ti", "Ti", "Ti", "Al", "Al", "Al", "Al", "C", "C", "C", "C", "Cr", "Cr", "Cr", "Cr", "Cr", "Cr", "Cr", "Cr", "Cr", "Cr", "Cr", "Cr", "Cr", "Cr", "Cr", "Cr", "Cr", "Cr", "Cr", "Cr", "Cr", "Cr", "Cr", "Cr", "Cr", "Cr", "Cr", "Cr", "Cr", "Cr", "Cr", "Cr", "Cr", "Cr", "Cr", "Cr", "Cr", "Cr", "Cr", "Cr", "Cr", "Cr", "Cr", "Cr", "Cr", "Cr", "Cr", "Cr", "Cr", "Cr", "Cr", "Cr", "Cr", "Cr", "Cr", "Cr", "Cr", "Cr", "Cr", "Cr", "Cr", "Cr", "Cr", "Cr", "Cr", "Cr", "Cr", "Cr", "Cr", "Cr", "Cr", "Cr", "Cr", "Cr", "Cr", "Cr", "Cr", "Cr", "Cr", "Cr"], "positions_angstrom": [[1.292, 16.079, 13.719], [4.423, 0.815, 13.744], [1.73, 5.956, 13.669], [4.441, 10.999, 13.687], [5.689, 18.648, 13.711], [3.148, 3.479, 13.678], [6.079, 8.458, 13.711], [2.736, 13.67, 13.678], [4.154, 16.147, 13.669], [1.443, 0.808, 13.687], [4.593, 5.888, 13.719], [1.462, 11.005, 13.744], [2.755, 18.626, 13.705], [6.102, 3.432, 13.725], [3.129, 8.436, 13.705], [5.666, 13.623, 13.725], [5.754, 16.959, 12.518], [2.97, 1.711, 12.565], [6.014, 6.768, 12.518], [2.914, 11.902, 12.565], [4.352, 17.833, 11.305], [1.534, 2.55, 11.311], [4.477, 7.635, 11.333], [1.425, 12.724, 11.346], [2.941, 0.0, 11.345], [0.078, 5.087, 11.317], [2.943, 10.191, 11.345], [-0.078, 15.278, 11.317], [1.407, 17.826, 11.333], [4.459, 2.534, 11.345], [1.533, 7.643, 11.305], [4.35, 12.741, 11.311], [-0.015, -0.008, 11.343], [3.022, 5.094, 11.304], [0.015, 10.182, 11.343], [2.861, 15.285, 11.304], [2.901, 18.691, 10.128], [0.021, 3.387, 10.129], [2.982, 8.5, 10.128], [-0.021, 13.577, 10.129], [1.471, 19.532, 8.925], [4.413, 4.246, 8.925], [1.471, 9.342, 8.925], [4.413, 14.437, 8.925], [2.942, 16.985, 8.925], [0.0, 1.698, 8.925], [2.942, 6.794, 8.925], [0.0, 11.889, 8.925], [4.413, 19.532, 8.925], [1.471, 4.246, 8.925], [4.413, 9.342, 8.925], [1.471, 14.437, 8.925], [0.0, 16.985, 8.925], [2.942, 1.698, 8.925], [0.0, 6.794, 8.925], [2.942, 11.889, 8.925], [5.884, 0.0, 7.68], [2.942, 5.096, 7.68], [5.884, 10.191, 7.68], [2.942, 15.286, 7.68], [1.462, 16.14, 6.455], [4.404, 0.854, 6.455], [1.462, 5.949, 6.455], [4.404, 11.044, 6.455], [5.882, 18.676, 6.454], [2.941, 3.39, 6.454], [5.882, 8.485, 6.454], [2.941, 13.581, 6.454], [4.419, 16.14, 6.453], [1.477, 0.854, 6.453], [4.419, 5.95, 6.453], [1.477, 11.045, 6.453], [2.941, 18.683, 6.577], [5.883, 3.397, 6.577], [2.941, 8.492, 6.577], [5.883, 13.588, 6.577], [5.883, 16.986, 5.5], [2.941, 1.7, 5.5], [5.883, 6.795, 5.5], [2.941, 11.891, 5.5], [6.876, 14.096, 15.974], [6.473, 9.991, 16.036], [6.341, 5.934, 15.968], [6.488, 1.873, 15.98], [6.881, 18.123, 15.99], [9.814, 14.096, 15.971], [9.419, 9.971, 15.978], [9.272, 5.911, 15.96], [9.433, 1.859, 16.037], [9.827, 18.133, 15.974], [8.38, 16.102, 15.959], [8.22, 12.05, 16.037], [7.825, 7.942, 15.974], [7.839, 3.905, 15.971], [8.233, -0.22, 15.978], [5.428, 16.125, 15.968], [5.281, 12.064, 15.98], [4.888, 7.932, 15.991], [4.892, 3.905, 15.975], [5.296, -0.199, 16.036], [6.736, 16.111, 18.091], [6.656, 12.045, 18.098], [6.519, 7.953, 18.097], [6.525, 3.894, 18.09], [6.666, -0.193, 18.093], [9.675, 16.116, 18.088], [9.602, 12.038, 18.092], [9.46, 7.951, 18.094], [9.463, 3.894, 18.094], [9.603, -0.199, 18.099], [8.19, 14.085, 18.093], [8.05, 9.992, 18.099], [7.977, 5.926, 18.088], [8.051, 1.848, 18.092], [8.192, 18.142, 18.094], [5.244, 14.085, 18.091], [5.103, 9.998, 18.093], [5.033, 5.92, 18.091], [5.113, 1.854, 18.098], [5.25, 18.144, 18.097], [6.62, 14.073, 20.198], [6.62, 9.997, 20.198], [6.62, 5.921, 20.198], [6.62, 1.844, 20.198], [6.62, 18.15, 20.198], [9.562, 14.073, 20.198], [9.562, 9.997, 20.198], [9.562, 5.921, 20.198], [9.562, 1.844, 20.198], [9.562, 18.15, 20.198], [8.091, 16.112, 20.198], [8.091, 12.035, 20.198], [8.091, 7.959, 20.198], [8.091, 3.883, 20.198], [8.091, -0.194, 20.198], [5.149, 16.112, 20.198], [5.149, 12.035, 20.198], [5.149, 7.959, 20.198], [5.149, 3.883, 20.198], [5.149, -0.194, 20.198], [6.62, 16.112, 22.28], [6.62, 12.035, 22.28], [6.62, 7.959, 22.28], [6.62, 3.883, 22.28], [6.62, -0.194, 22.28], [9.562, 16.112, 22.28], [9.562, 12.035, 22.28], [9.562, 7.959, 22.28], [9.562, 3.883, 22.28], [9.562, -0.194, 22.28], [8.091, 14.073, 22.28], [8.091, 9.997, 22.28], [8.091, 5.921, 22.28], [8.091, 1.844, 22.28], [8.091, 18.15, 22.28], [5.149, 14.073, 22.28], [5.149, 9.997, 22.28], [5.149, 5.921, 22.28], [5.149, 1.844, 22.28], [5.149, 18.15, 22.28]]}, "notes_on_the_results": {"warnings": ["Some of the ceramic's atoms have moments in the joined cell, so its bare slab was relaxed with spin too, from those moments. That lowered it by 0.22 J/m², with moments that ended at up to 0.61 μB. The work to part allows for this, though only roughly, since the two cells' moments needn't be arranged alike. The ceramic's surface energy doesn't."]}, "run_times": ["search of a film's placings with PET-MAD (160 atoms): 90 s on 16 vCPUs (AMD EPYC).", "r²SCAN+rVV10 relaxation of a slab in our DFT code (160 atoms): 1,393 s on 60 vCPUs (AMD EPYC).", "r²SCAN+rVV10 relaxation of a slab in our DFT code, 7 runs (80 atoms): 40 to 712 s each on 16 vCPUs (AMD EPYC, Intel Xeon)."]}